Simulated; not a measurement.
{"material": "amorphous Hf₀.₆Si₀.₄O₂ on monolayer WSe₂", "family": "amorphous insulators on monolayer channels", "design": {"channel": "WSe2", "host": "Hf", "guest": "Si", "share": 0.4, "nitrogen": 0}, "what": "one periodic stack of amorphous Hf₀.₆Si₀.₄O₂ and monolayer WSe₂, with two interfaces", "formula": "Hf25W12H8O88Se24Si17", "method": "A stack is periodic, with one perfect trigonal prismatic sheet of 12 formula units between the two faces of a film of the insulator. The film was melted and quenched alone by the learned potential PET-MAD, with every mass set to 25 u, and four hydrogens on each face, which extra anions balance (two H₂O in an oxide). Restraints kept it within 21 Å, the anions apart, and each hydrogen on an anion near its face. That potential, with D3's dispersion, laid the sheet on the film and set the stack's height. Then r²SCAN+rVV10 relaxed its atoms for up to about eight steps at Γ, and r²SCAN at one other k-point lined up the sheet and the film's middle by the potentials at their atoms. The insulator's edges are medians over 6 cells of the glass alone, which PET-MAD quenched and r²SCAN relaxed. They are from PBE0 with 1/ε∞ of exact exchange, in one snapshot of PET-MAD's zero-point and 300 K vibrations. The sheet is cut from the 2H crystal, as r²SCAN+rVV10 relaxes that. Its edges are the free sheet's in HSE06, each moved as spin–orbit coupling moves r²SCAN's. The code is our DFT code, but for the crystal, the spin–orbit shifts and the glass's ε∞, which are VASP's.", "check_against_measurements": {"summary": "This method failed its check, against 20 barriers for holes by photoemission on MoS₂ and WS₂ of one or more layers. A change of insulator was 1.31 eV off (root mean square), where 0.5 was allowed and predicting no change gives 1.28. The values were 1.0 eV off, and the worst, one each of TiO₂ and ZnO, 2.5 eV. Three changes of channel on silica were 0.95 eV off, against 0.57. Six conduction edges by internal photoemission were from 0.4 eV too low to 1.4 eV too high. These figures are from before hydrogen was tethered to the anions in the melt. The channel's gap, which the barrier for electrons subtracts, is unchecked, as are the density, the permittivity and the bonds.", "properties": {}}, "caveats": ["The barriers rest on the dipoles of the film's faces, which the potential and the assumed amount of hydrogen set, and the standard errors leave that out. The potential feels no long-range field, and nothing keeps a film unpolarised. So a stack's barriers are for the film's middle, between faces whose own can differ by 2 eV. An insulator that is grown on a sheet may meet it quite differently, and its screening of the sheet's gap isn't included.", "A stack has a gap if r²SCAN gives it over 0.3 eV at its one k-point. The others are averaged in, and the mean is unsound if they are the majority.", "By our own rule, a cell is partly crystallised if its cations' strongest Bragg peak is over half a perfect crystal's. Glassy ones have 0.15 to 0.4 of it, and some lie between.", "The hybrid's gaps of these glasses can miss those of real films by about 2 eV either way. Silica's is 9.9 eV against a measured 8.9 (Afanas'ev and Stesmans, 2000).", "The quick quench leaves defects in some films, such as molecules of water, or silicon with under four anions."], "this_stack": {"electron_barrier_ev": 1.702, "hole_barrier_ev": 3.901, "r2scan_gap_at_one_k_point_ev": 2.316}, "mean_of_all_stacks": {"electron_barrier_ev": 1.664, "hole_barrier_ev": 3.944, "percent_with_a_gap": 100.0}, "partly_crystallised": false, "strongest_bragg_peak_of_the_cations": 0.199, "closest_pair_across_without_hydrogen": {"atoms": "Se–O", "angstrom": 3.16}, "hydrogens_on_no_anion": 0, "oxygens_with_two_or_more_hydrogens": 2, "silicons_with_under_four_anions": 0, "quench_ps": 13.8, "structure_from_learned_potential": {"lattice_angstrom": [[11.424, 0.0, 0.0], [-5.712, 9.894, 0.0], [0.0, 0.0, 27.095]], "sites_fractional": [["W", 0.1654, 0.6509, 0.0681], ["Se", 0.828, 0.315, 0.0082], ["Se", 0.8298, 0.3171, 0.1302], ["W", 0.3303, 0.9846, 0.0684], ["Se", 0.9969, 0.6499, 0.0076], ["Se", 0.9978, 0.6506, 0.1285], ["W", 0.1637, 0.151, 0.0682], ["Se", 0.8303, 0.8175, 0.0064], ["Se", 0.8294, 0.8183, 0.1287], ["W", 0.3301, 0.4841, 0.0682], ["Se", 0.997, 0.1511, 0.0068], ["Se", 0.9964, 0.15, 0.1296], ["W", 0.4966, 0.8177, 0.0682], ["Se", 0.1629, 0.4832, 0.0068], ["Se", 0.1638, 0.4841, 0.1297], ["W", 0.4967, 0.3176, 0.0685], ["Se", 0.1638, 0.9844, 0.0068], ["Se", 0.1626, 0.9838, 0.1297], ["W", 0.6632, 0.6511, 0.0679], ["Se", 0.3306, 0.3177, 0.0068], ["Se", 0.3299, 0.3178, 0.1298], ["W", 0.8294, 0.9842, 0.0679], ["Se", 0.4965, 0.6508, 0.0066], ["Se", 0.4969, 0.6509, 0.1295], ["W", 0.6621, 0.1496, 0.0692], ["Se", 0.3306, 0.8181, 0.0067], ["Se", 0.3303, 0.8177, 0.1297], ["W", 0.8289, 0.4826, 0.0686], ["Se", 0.4974, 0.1513, 0.0072], ["Se", 0.4958, 0.151, 0.1303], ["W", 0.9967, 0.8184, 0.068], ["Se", 0.6639, 0.4838, 0.0069], ["Se", 0.6638, 0.4854, 0.1298], ["W", 0.9964, 0.3169, 0.0686], ["Se", 0.6629, 0.9846, 0.0068], ["Se", 0.6632, 0.9829, 0.1301], ["O", 0.9575, 0.3771, 0.525], ["Hf", 0.6125, 0.2107, 0.6782], ["Si", 0.1751, 0.7892, 0.3925], ["O", 0.0528, 0.9433, 0.7733], ["Si", 0.1054, 0.8969, 0.6571], ["Hf", 0.9127, 0.7374, 0.5582], ["Hf", 0.8421, 0.1516, 0.3808], ["Si", 0.16, 0.4544, 0.8094], ["Hf", 0.2482, 0.1198, 0.4093], ["Si", 0.62, 0.9985, 0.5853], ["O", 0.0245, 0.2247, 0.6279], ["O", 0.5492, 0.8372, 0.596], ["O", 0.2518, 0.5212, 0.3614], ["O", 0.6972, 0.2952, 0.5171], ["O", 0.7075, 0.4276, 0.7181], ["O", 0.4246, 0.2223, 0.4487], ["O", 0.7019, 0.5905, 0.5297], ["O", 0.0015, 0.622, 0.5077], ["Si", 0.3887, 0.7577, 0.6909], ["O", 0.2812, 0.2834, 0.6021], ["O", 0.0355, 0.2653, 0.371], ["O", 0.582, 0.1034, 0.7557], ["O", 0.802, 0.2505, 0.7043], ["O", 0.4545, 0.5845, 0.5282], ["Hf", 0.4871, 0.6769, 0.7735], ["O", 0.96, 0.1435, 0.4967], ["O", 0.4867, 0.8533, 0.7909], ["O", 0.2604, 0.763, 0.3504], ["O", 0.2441, 0.9325, 0.4224], ["O", 0.537, 0.4958, 0.4556], ["O", 0.8965, 0.8241, 0.3114], ["O", 0.8121, 0.5588, 0.2939], ["O", 0.805, 0.8119, 0.5948], ["O", 0.1096, 0.7581, 0.7977], ["Hf", 0.6153, 0.7357, 0.3249], ["Hf", 0.5138, 0.1499, 0.4885], ["Hf", 0.2122, 0.8017, 0.5028], ["O", 0.8387, 0.257, 0.4406], ["O", 0.9115, 0.6624, 0.8961], ["O", 0.0317, 0.7658, 0.3721], ["O", 0.7755, 0.9191, 0.6757], ["O", 0.5748, 0.0732, 0.6246], ["Si", 0.4466, 0.9538, 0.7621], ["O", 0.3737, 0.2095, 0.3551], ["Hf", 0.1386, 0.5055, 0.6956], ["Si", 0.9528, 0.3867, 0.8587], ["O", 0.656, 0.3842, 0.3917], ["O", 0.9136, 0.7394, 0.2218], ["O", 0.0461, 0.5234, 0.8205], ["O", 0.6832, 0.6949, 0.264], ["O", 0.2974, 0.6513, 0.7359], ["O", 0.1547, 0.8568, 0.7069], ["O", 0.0968, 0.3888, 0.7569], ["Hf", 0.6548, 0.4037, 0.5673], ["O", 0.0185, 0.9707, 0.6732], ["Si", 0.8246, 0.6954, 0.2724], ["O", 0.7287, 0.9594, 0.3372], ["O", 0.6499, 0.7583, 0.4764], ["Si", 0.1771, 0.3368, 0.6163], ["O", 0.318, 0.5427, 0.816], ["Si", 0.174, 0.3855, 0.3964], ["O", 0.1581, 0.6867, 0.4373], ["O", 0.3908, 0.7816, 0.5035], ["O", 0.9959, 0.5675, 0.7273], ["Hf", 0.3751, 0.6614, 0.5734], ["O", 0.1881, 0.4613, 0.5824], ["O", 0.7212, 0.3467, 0.6271], ["O", 0.1, 0.8696, 0.5373], ["Hf", 0.4374, 0.4091, 0.6587], ["O", 0.5804, 0.2977, 0.2928], ["O", 0.9371, 0.4906, 0.3845], ["O", 0.7563, 0.9796, 0.4367], ["O", 0.9117, 0.896, 0.4891], ["O", 0.5374, 0.0383, 0.4361], ["Hf", 0.783, 0.1697, 0.7667], ["O", 0.8638, 0.5503, 0.5842], ["Hf", 0.846, 0.536, 0.6649], ["O", 0.9273, 0.4404, 0.9093], ["Si", 0.792, 0.8614, 0.449], ["O", 0.0012, 0.7539, 0.6291], ["Hf", 0.9107, 0.0242, 0.6223], ["O", 0.0788, 0.3555, 0.8567], ["Si", 0.1618, 0.8947, 0.765], ["O", 0.6398, 0.5197, 0.6306], ["O", 0.8469, 0.585, 0.8007], ["O", 0.4642, 0.2555, 0.6742], ["O", 0.132, 0.4355, 0.4458], ["O", 0.2096, 0.6945, 0.5626], ["O", 0.2695, 0.3213, 0.4078], ["O", 0.3494, 0.0034, 0.5227], ["O", 0.2895, 0.6746, 0.6466], ["O", 0.5564, 0.557, 0.8167], ["O", 0.1763, 0.108, 0.4879], ["O", 0.0003, 0.4884, 0.6446], ["O", 0.5083, 0.5246, 0.7213], ["O", 0.2311, 0.999, 0.6235], ["Hf", 0.2634, 0.0982, 0.5616], ["O", 0.2409, 0.4074, 0.6709], ["Hf", 0.7784, 0.406, 0.3407], ["O", 0.323, 0.9774, 0.7805], ["Hf", 0.9914, 0.4829, 0.4514], ["Hf", 0.6873, 0.5659, 0.7582], ["Si", 0.9923, 0.6085, 0.7841], ["O", 0.4676, 0.5889, 0.6228], ["O", 0.413, 0.9056, 0.704], ["O", 0.8248, 0.2799, 0.8284], ["Hf", 0.4892, 0.3935, 0.3938], ["O", 0.8615, 0.0543, 0.7668], ["Hf", 0.0353, 0.5261, 0.572], ["O", 0.8151, 0.7958, 0.3997], ["Hf", 0.8781, 0.9075, 0.738], ["Hf", 0.6548, 0.7167, 0.6485], ["O", 0.0527, 0.0072, 0.3829], ["Si", 0.5807, 0.5991, 0.4989], ["Hf", 0.5365, 0.8761, 0.4556], ["O", 0.4631, 0.7545, 0.3973], ["O", 0.0469, 0.0466, 0.5671], ["O", 0.7985, 0.6885, 0.6987], ["O", 0.4662, 0.2512, 0.5549], ["Si", 0.9578, 0.854, 0.3664], ["O", 0.4413, 0.7148, 0.3053], ["Si", 0.346, 0.6832, 0.354], ["O", 0.7866, 0.0714, 0.5826], ["O", 0.7748, 0.2291, 0.3342], ["O", 0.5519, 0.5618, 0.354], ["O", 0.528, 0.7555, 0.6997], ["Hf", 0.8185, 0.1912, 0.5102], ["O", 0.6108, 0.0299, 0.5252], ["O", 0.7029, 0.7604, 0.7701], ["Si", 0.0253, 0.0531, 0.5077], ["H", 0.5671, 0.3598, 0.2728], ["H", 0.4957, 0.2467, 0.3131], ["H", 0.9788, 0.7098, 0.2199], ["H", 0.7021, 0.9959, 0.3099], ["H", 0.8737, 0.6447, 0.8627], ["H", 0.9229, 0.5254, 0.9075], ["H", 0.4789, 0.4791, 0.8304], ["H", 0.9973, 0.7444, 0.893]]}, "structure_after_r2scan": {"lattice_angstrom": [[11.424, 0.0, 0.0], [-5.712, 9.894, 0.0], [0.0, 0.0, 27.095]], "sites_fractional": [["W", 0.1356, 0.606, 0.0735], ["Se", 0.8002, 0.2718, 0.0123], ["Se", 0.801, 0.2725, 0.1355], ["W", 0.3011, 0.9394, 0.0734], ["Se", 0.9679, 0.6062, 0.0128], ["Se", 0.9683, 0.606, 0.1347], ["W", 0.1346, 0.1064, 0.0734], ["Se", 0.801, 0.773, 0.0117], ["Se", 0.8003, 0.7731, 0.1347], ["W", 0.3011, 0.4395, 0.0736], ["Se", 0.9679, 0.1067, 0.0118], ["Se", 0.9677, 0.1059, 0.1351], ["W", 0.4678, 0.7727, 0.0735], ["Se", 0.1346, 0.4393, 0.0118], ["Se", 0.1347, 0.4394, 0.1353], ["W", 0.4679, 0.2729, 0.0737], ["Se", 0.1344, 0.9396, 0.0118], ["Se", 0.135, 0.9402, 0.135], ["W", 0.6344, 0.6061, 0.0733], ["Se", 0.3015, 0.2731, 0.0119], ["Se", 0.301, 0.2728, 0.1352], ["W", 0.8009, 0.9396, 0.0733], ["Se", 0.4676, 0.606, 0.0118], ["Se", 0.468, 0.6061, 0.1352], ["W", 0.6342, 0.1058, 0.0739], ["Se", 0.3013, 0.7727, 0.0118], ["Se", 0.3015, 0.773, 0.1352], ["W", 0.8002, 0.4384, 0.0737], ["Se", 0.4681, 0.1064, 0.0121], ["Se", 0.4673, 0.1058, 0.1353], ["W", 0.9677, 0.7737, 0.0736], ["Se", 0.6343, 0.4389, 0.0119], ["Se", 0.6343, 0.4399, 0.1354], ["W", 0.9678, 0.2731, 0.0736], ["Se", 0.6341, 0.9397, 0.0119], ["Se", 0.6345, 0.9389, 0.1353], ["O", 0.9656, 0.391, 0.523], ["Hf", 0.6231, 0.2258, 0.6762], ["Si", 0.1861, 0.807, 0.3886], ["O", 0.0625, 0.9548, 0.7715], ["Si", 0.1166, 0.9117, 0.6555], ["Hf", 0.9234, 0.7534, 0.5566], ["Hf", 0.8577, 0.1635, 0.3789], ["Si", 0.1683, 0.465, 0.8076], ["Hf", 0.2548, 0.136, 0.4062], ["Si", 0.631, 0.0134, 0.583], ["O", 0.0353, 0.2394, 0.6277], ["O", 0.5592, 0.8519, 0.5933], ["O", 0.2667, 0.5385, 0.3576], ["O", 0.7079, 0.3131, 0.513], ["O", 0.7168, 0.4407, 0.7161], ["O", 0.4316, 0.2373, 0.4455], ["O", 0.7082, 0.604, 0.5288], ["O", 0.0112, 0.6369, 0.5062], ["Si", 0.3985, 0.7709, 0.6889], ["O", 0.2919, 0.2984, 0.6002], ["O", 0.0499, 0.2834, 0.3685], ["O", 0.5919, 0.1175, 0.7533], ["O", 0.8122, 0.263, 0.7017], ["O", 0.4567, 0.5908, 0.526], ["Hf", 0.4969, 0.6889, 0.7717], ["O", 0.9745, 0.1629, 0.4954], ["O", 0.4967, 0.867, 0.7885], ["O", 0.2706, 0.7766, 0.3474], ["O", 0.2546, 0.9523, 0.4168], ["O", 0.5516, 0.5135, 0.4527], ["O", 0.872, 0.8171, 0.3164], ["O", 0.8239, 0.564, 0.2902], ["O", 0.8164, 0.8273, 0.5939], ["O", 0.1209, 0.7692, 0.7953], ["Hf", 0.6359, 0.7487, 0.3172], ["Hf", 0.5227, 0.167, 0.4851], ["Hf", 0.2226, 0.816, 0.5012], ["O", 0.8522, 0.2701, 0.4379], ["O", 0.8231, 0.5904, 0.9023], ["O", 0.0436, 0.7834, 0.3664], ["O", 0.7853, 0.9329, 0.6746], ["O", 0.5863, 0.0883, 0.6224], ["Si", 0.4567, 0.9677, 0.7599], ["O", 0.3781, 0.2264, 0.3519], ["Hf", 0.1472, 0.5188, 0.6937], ["Si", 0.9613, 0.3938, 0.8574], ["O", 0.6606, 0.3926, 0.3885], ["O", 0.9569, 0.778, 0.2313], ["O", 0.0551, 0.5341, 0.82], ["O", 0.6937, 0.694, 0.2568], ["O", 0.3069, 0.6638, 0.7336], ["O", 0.1645, 0.8691, 0.7049], ["O", 0.1059, 0.4022, 0.7546], ["Hf", 0.6664, 0.4177, 0.5649], ["O", 0.0296, 0.9852, 0.6718], ["Si", 0.8366, 0.7024, 0.2711], ["O", 0.7376, 0.9684, 0.3366], ["O", 0.6562, 0.7729, 0.4777], ["Si", 0.1878, 0.3513, 0.615], ["O", 0.3266, 0.5545, 0.8135], ["Si", 0.1874, 0.4056, 0.3936], ["O", 0.1636, 0.7063, 0.4348], ["O", 0.4012, 0.7978, 0.5023], ["O", 0.0045, 0.5785, 0.7265], ["Hf", 0.3846, 0.6758, 0.5713], ["O", 0.1966, 0.4748, 0.5811], ["O", 0.7317, 0.3613, 0.625], ["O", 0.1106, 0.8843, 0.5355], ["Hf", 0.4486, 0.4244, 0.6572], ["O", 0.5867, 0.3018, 0.2915], ["O", 0.9407, 0.5049, 0.3834], ["O", 0.769, 0.9941, 0.437], ["O", 0.9186, 0.9122, 0.4927], ["O", 0.5492, 0.0546, 0.4343], ["Hf", 0.7928, 0.1822, 0.764], ["O", 0.8735, 0.5655, 0.5822], ["Hf", 0.8555, 0.5508, 0.6631], ["O", 0.9358, 0.437, 0.9102], ["Si", 0.8007, 0.8744, 0.4515], ["O", 0.0117, 0.7694, 0.6271], ["Hf", 0.9207, 0.0389, 0.6216], ["O", 0.0868, 0.3627, 0.8538], ["Si", 0.1714, 0.9062, 0.7633], ["O", 0.6508, 0.5343, 0.6295], ["O", 0.8555, 0.5946, 0.7999], ["O", 0.475, 0.2704, 0.6722], ["O", 0.1436, 0.4575, 0.4422], ["O", 0.2184, 0.7083, 0.5607], ["O", 0.2818, 0.3412, 0.4069], ["O", 0.359, 0.019, 0.5194], ["O", 0.3002, 0.6887, 0.6443], ["O", 0.5658, 0.5687, 0.8144], ["O", 0.1855, 0.1212, 0.4863], ["O", 0.0102, 0.505, 0.6428], ["O", 0.5196, 0.5403, 0.7191], ["O", 0.2423, 0.0133, 0.6216], ["Hf", 0.2745, 0.113, 0.5598], ["O", 0.2527, 0.423, 0.6693], ["Hf", 0.7847, 0.4131, 0.3383], ["O", 0.3331, 0.9912, 0.7783], ["Hf", 0.9993, 0.4982, 0.4492], ["Hf", 0.6976, 0.5786, 0.757], ["Si", 0.0016, 0.6197, 0.7835], ["O", 0.4798, 0.6047, 0.6203], ["O", 0.4228, 0.9189, 0.7019], ["O", 0.8343, 0.2936, 0.8249], ["Hf", 0.4988, 0.4106, 0.3908], ["O", 0.8732, 0.0684, 0.7644], ["Hf", 0.0443, 0.54, 0.5702], ["O", 0.8305, 0.8023, 0.4064], ["Hf", 0.8885, 0.9202, 0.7366], ["Hf", 0.6656, 0.7306, 0.647], ["O", 0.0539, 0.0199, 0.3804], ["Si", 0.5866, 0.611, 0.4976], ["Hf", 0.5473, 0.8919, 0.4544], ["O", 0.4654, 0.7695, 0.3983], ["O", 0.0599, 0.0646, 0.5669], ["O", 0.8101, 0.7025, 0.6978], ["O", 0.4775, 0.2664, 0.5524], ["Si", 0.9602, 0.863, 0.3674], ["O", 0.461, 0.7372, 0.3043], ["Si", 0.3613, 0.7015, 0.3517], ["O", 0.7974, 0.0842, 0.5804], ["O", 0.7872, 0.239, 0.3335], ["O", 0.5688, 0.582, 0.3516], ["O", 0.5379, 0.7691, 0.6978], ["Hf", 0.8286, 0.2056, 0.5073], ["O", 0.6214, 0.047, 0.5234], ["O", 0.7127, 0.7732, 0.7683], ["Si", 0.0368, 0.0706, 0.5078], ["H", 0.5741, 0.3502, 0.2648], ["H", 0.4999, 0.2563, 0.3107], ["H", 0.9939, 0.725, 0.2182], ["H", 0.6914, 0.001, 0.3154], ["H", 0.8328, 0.6053, 0.8666], ["H", 0.8888, 0.4907, 0.9119], ["H", 0.4915, 0.492, 0.8302], ["H", 0.8726, 0.6785, 0.9173]]}, "definitions": "The barrier for holes is the channel's valence edge less the insulator's, and that for electrons is the insulator's conduction edge less the channel's. By our own rule, the glass's valence edge passes over one filled level for every 20 anions, which in oxides usually puts it 0.2 to 0.7 eV under the highest, and with nitrogen can put it further. Its conduction edge passes over up to as many empty levels that are spread over fewer than ten atoms.", "run_times": ["r²SCAN and HSE06 on the channel in our DFT code, 2 runs (3 to 12 atoms): 24 to 45 s each on 16 vCPUs (AMD EPYC, Intel Xeon).", "melt, quench and vibrations of the glass with PET-MAD, 6 runs (105 atoms): 1,187 to 1,259 s each on 4 vCPUs (Intel Xeon).", "r²SCAN relaxation of the glass in our DFT code, 6 runs (105 atoms): 178 to 429 s each on 16 vCPUs (AMD EPYC, Intel Xeon).", "levels of the glass in our DFT code, once with HSE06 and twice with dielectric-dependent PBE0, 6 runs (105 atoms): 356 to 573 s each on 16 vCPUs (AMD EPYC, Intel Xeon).", "melt and quench of the film with PET-MAD, 16 runs (138 atoms): 2,014 to 2,903 s each on 4 vCPUs (AMD EPYC).", "relaxation of the sheet on the film with PET-MAD and D3, 16 runs (174 atoms): 457 to 804 s each on 4 vCPUs (AMD EPYC).", "r²SCAN+rVV10 relaxation of the stack in our DFT code, 16 runs (174 atoms): 129 to 276 s each on 16 vCPUs (AMD EPYC, Intel Xeon)."]}